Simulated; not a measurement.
{"formula": "Ti(PO4)F", "space_group": "C2/c", "property": "Bader charges", "method": {"name": "r²SCAN, with Bader's analysis of the density", "program": "our DFT code", "known_error": "In our tests on over 100 crystals, our DFT code's and VASP's mean charges of an element differed by 0.01 e in the median, and by about 0.3 e at most, in perchlorates, where our DFT code's match a calculation with all the electrons."}, "notes": ["A Bader charge is not an oxidation state: in a salt it's usually smaller, and in an alloy it also counts how the atoms share the space.", "Our own script averages the atoms' charges, and gives any maximum of the density on a bond between two like atoms of a non-metal or metalloid to those atoms.", "The remaining notes are on the crystal's structure and ground state.", "In a wide-gap oxide of Ti, V, Nb, Ta, Mo or W, the gap in r²SCAN is typically 0 to 15% below the measured edge of absorption, by our tests."], "values": {"mean_charges_e": {"Ti": 2.49, "P": 3.91, "O": -1.43, "F": -0.7}, "mean_basin_volumes_Å3": {"Ti": 6.7, "P": 2.7, "O": 15.2, "F": 13.6}}, "structure": {"cell": {"a": 7.334, "b": 7.122, "c": 7.317, "beta": 118.73}, "sites": [["Ti", "4c", 0.25, 0.25, 0], ["P", "4e", 0, 0.1286, 0.25], ["O", "8f", 0.1034, 0.2539, 0.1567], ["O", "8f", 0.1644, 0.0027, 0.4199], ["F", "4e", 0, 0.6684, 0.25]], "relaxed_in": "r²SCAN", "starting_structure": "a calculated one from the Materials Project"}, "ground_state": {"method": "r²SCAN", "program": "our DFT code", "energy_above_hull_meV_per_atom": 0, "magnetic_order": "none"}, "notes_on_the_results": {"notes": ["The remaining notes are on the crystal's structure and ground state.", "The crystal's relaxation began in space group P-1 with 14 atoms in the primitive cell, and ended within 0.03 Å of the higher symmetry of space group C2/c."]}, "run_times": {"this_property": ["Our DFT code, r²SCAN single point with Bader charges (14 atoms, 240 k-points): 12 s on 16 vCPUs (AMD EPYC)."]}}